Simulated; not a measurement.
{"material": "amorphous SiO₂/largely crystalline HfO₂ with an oxide layer of 50% U and 50% Zr", "family": "dipole layers between amorphous silica and largely crystalline hafnia", "design": {"dopant": "U", "codopant": "Zr", "share": 50}, "added_cations_1e14_per_cm2": {"U": 3.63, "Zr": 3.63}, "method": "Learned potentials made this structure. NEP89 quenched the two films, and PET-MAD relaxed them, and then, with every mass set to 25 u, melted the middle of the stack at 5000 K, held it at 3200 K for 4.5 ps, cooled it to 1400 K in 9 ps and then to 100 K, and relaxed it. r²SCAN at 500 eV (PAW, Γ point, dipole correction) then relaxed it for up to 12 steps, towards 0.12 eV/Å. Atoms tagged 0 stayed where the potentials put them, and those tagged 2 moved as one body. The undoped stacks' and crystalline oxides' values were calculated beforehand in the DFT code, with the same PAW files. A threshold shift is the vacuum step of a blank, which is the same stack with a layer of HfO₂, less this stack's.", "check_against_measurements": "This method missed its check: for six elements, differences between mean shifts were 0.32 V off, where 0.25 was allowed and predicting no change gives 0.44. That supports a large change's direction, and not its size. The other quantities are unchecked. No measured shift was compared for U. No measured shift was compared for Zr.", "limits": "There is no silicon channel, gate metal or fixed charge, and the layer was put at the interface by hand. The potentials have no explicit long-range electrostatics. PET-MAD's energies favour large dipoles more than r²SCAN's do, so it probably exaggerates differences between layers. The slab's free faces can set its gap. The melt's height is fixed by an assumed volume for each oxide, which the added thickness mostly repeats.", "note": "This is one small glass. Its step scatters from glass to glass by 0.6 to 1.2 V, depending on the layer, so only the mean of many is a prediction. A state's shares are as the DFT code divides it among the atoms, and another division would give other shares.", "zero_of_the_shifts": "The blank only adds HfO₂ to HfO₂, which should shift nothing, yet its vacuum step lies 0.26 ± 0.05 V from that of the stack with no layer, for an unknown cause. So the zero of these shifts is unsure by about that much, and those from the blank were mostly more negative than the measured ones. This layer's mean shift is negative from the blank and positive from the stack with no layer, so the calculation doesn't show which way it moves a threshold.", "threshold_shift_of_all_cells_V": {"mean": -0.184, "standard_error": 0.067, "cells": 123, "mean_from_the_stack_with_no_layer": 0.084}, "r2SCAN": {"vacuum_step_hafnia_less_silica_eV": -0.776, "slab_gap_eV": 0.831, "highest_filled_state_shares": {"Si": 0.0, "O": 0.96, "Hf": 0.04, "Zr": 0.0, "U": 0.0}, "lowest_empty_state_shares": {"Si": 0.0, "O": 0.1, "Hf": 0.0, "Zr": 0.0, "U": 0.9}, "threshold_shift_V": -0.825, "largest_force_left_eV_per_angstrom": 0.113, "dopants": {"U": {"effective_coordination_number": 4.81, "oxygen_bond_angstrom": 2.019, "share_of_its_oxygens_on_Si": 0.5, "share_of_its_oxygens_on_Hf": 0.3}, "Zr": {"effective_coordination_number": 4.95, "oxygen_bond_angstrom": 2.054, "share_of_its_oxygens_on_Si": 0.24, "share_of_its_oxygens_on_Hf": 0.47}}, "Si_O_Si_bridges": 40, "oxygens_on_one_Si": 16, "O_O_bonds": 0}, "structure_from_the_learned_potentials": {"cell_angstrom": [10.5, 10.5, 30.0], "elements": "Si Si Si Si O Si O O O O O O O O Si O Si O O O O Si Si O Si O Si Si O Si O Si O O Si O O Si Si O Si O O O Si O Si O O O O O O O O Si O O O Si O O O O O O Si O O O Si O O O O Hf Hf Hf O O Hf O Hf O Hf O O Hf O O Hf Hf O O Hf Hf O O Hf Hf O O O O Hf O O Hf O Hf O O Hf O O O O O O O Hf O O O O Hf Hf O O O O O Hf Hf O O O O O O O O Hf Hf O O O O O O O O Zr U O Zr U O Zr U O O O O Zr U O O O O O O", "tags": "1011010101001010100110011001000000101001000111001101111100101101010111101222222221111221111221211111112211122121212122121112112122111222121222221111111111111111111111111111", "positions_angstrom": [[1.86, 7.934, 14.107], [0.029, 0.477, 6.286], [7.746, 3.969, 13.191], [1.336, 1.139, 9.94], [0.359, 4.674, 5.647], [9.223, 2.586, 11.052], [9.82, 3.483, 7.669], [0.409, 6.333, 17.295], [0.684, 6.24, 7.856], [5.496, 9.752, 15.692], [0.181, 1.954, 5.634], [3.672, 9.9, 7.938], [0.377, 7.44, 10.123], [10.15, 7.222, 5.658], [4.627, 3.836, 9.581], [7.643, 7.976, 5.736], [10.376, 6.118, 9.239], [6.54, 6.491, 7.534], [8.519, 3.264, 5.366], [1.852, 0.007, 13.187], [0.695, 8.773, 14.919], [5.299, 6.483, 8.546], [2.772, 0.63, 7.337], [0.797, 2.255, 13.88], [3.886, 9.821, 15.564], [7.267, 3.893, 7.588], [9.726, 9.904, 8.807], [2.004, 4.869, 10.8], [4.418, 3.445, 8.037], [9.18, 8.419, 6.162], [9.658, 9.838, 5.487], [4.358, 3.107, 6.467], [4.987, 6.878, 5.455], [2.139, 1.494, 8.565], [8.301, 6.802, 13.127], [1.559, 10.446, 6.494], [1.648, 8.015, 12.484], [0.732, 6.16, 6.226], [6.57, 6.749, 5.946], [5.127, 7.957, 9.192], [3.713, 6.039, 6.118], [9.44, 8.628, 7.781], [3.912, 6.239, 7.722], [6.689, 2.806, 12.87], [4.192, 9.279, 9.387], [2.636, 6.342, 10.787], [8.556, 4.02, 8.543], [9.779, 0.637, 7.731], [7.081, 9.863, 12.169], [7.399, 5.488, 12.702], [2.232, 6.563, 5.725], [0.156, 2.161, 10.468], [5.392, 5.279, 9.63], [3.281, 8.636, 14.615], [8.346, 3.352, 9.945], [8.543, 9.344, 11.588], [7.074, 5.351, 5.295], [8.817, 5.601, 8.866], [3.674, 3.238, 13.862], [9.993, 3.36, 6.058], [0.57, 4.866, 10.042], [5.121, 10.379, 10.133], [3.708, 4.437, 5.77], [0.605, 10.199, 9.645], [3.584, 1.677, 6.378], [1.598, 4.407, 12.328], [7.146, 3.866, 5.964], [3.139, 3.899, 10.242], [2.843, 8.836, 10.222], [8.248, 1.337, 11.261], [1.835, 7.756, 10.897], [5.812, 2.971, 5.733], [9.986, 4.681, 19.39], [0.714, 6.545, 24.652], [7.717, 6.544, 24.645], [4.217, 10.426, 23.174], [5.966, 2.59, 24.275], [7.716, 10.428, 23.176], [5.966, 4.061, 22.882], [9.468, 6.589, 22.689], [9.465, 2.59, 24.281], [8.536, 3.031, 17.549], [2.173, 1.788, 20.725], [6.893, 7.27, 20.13], [2.242, 1.396, 17.165], [5.967, 6.588, 22.689], [9.467, 4.061, 22.891], [4.262, 5.778, 19.33], [9.269, 1.393, 19.739], [6.287, 2.458, 16.287], [9.5, 1.347, 17.621], [7.717, 5.176, 23.172], [7.712, 3.738, 24.702], [4.356, 7.721, 19.676], [0.717, 5.178, 23.177], [7.298, 4.296, 16.563], [0.782, 2.442, 18.284], [7.682, 9.97, 21.028], [5.974, 8.931, 20.61], [0.983, 4.412, 17.818], [4.227, 1.859, 17.542], [0.454, 0.802, 16.219], [2.463, 1.341, 22.692], [2.465, 9.314, 22.891], [9.428, 3.191, 20.611], [9.566, 7.894, 19.594], [0.066, 4.314, 15.854], [0.714, 10.428, 23.178], [5.968, 1.338, 22.692], [3.467, 9.449, 19.102], [2.462, 6.592, 22.694], [9.777, 9.957, 12.426], [4.216, 5.176, 23.173], [2.425, 3.36, 16.499], [4.218, 6.543, 24.647], [1.799, 6.342, 14.509], [9.465, 9.312, 22.886], [4.217, 3.735, 24.7], [4.392, 5.096, 21.107], [5.967, 9.31, 22.885], [5.718, 3.435, 20.665], [5.505, 9.894, 18.818], [0.795, 3.139, 21.14], [0.716, 1.295, 24.652], [5.357, 4.864, 16.155], [8.396, 6.179, 19.518], [2.466, 2.59, 24.278], [8.127, 4.127, 14.756], [7.715, 8.986, 24.702], [0.713, 8.988, 24.703], [7.802, 0.208, 17.32], [3.158, 9.769, 17.041], [9.594, 9.877, 20.33], [2.465, 7.84, 24.279], [4.217, 8.985, 24.701], [0.716, 3.738, 24.705], [8.491, 7.724, 11.804], [7.716, 1.295, 24.651], [4.173, 9.99, 21.033], [4.215, 1.293, 24.646], [2.466, 4.062, 22.889], [9.466, 1.341, 22.695], [5.966, 7.838, 24.275], [9.465, 7.839, 24.275], [8.564, 0.17, 14.743], [0.787, 0.028, 21.115], [3.961, 2.539, 20.63], [7.799, 4.544, 20.956], [7.707, 7.71, 14.334], [2.554, 5.105, 18.71], [7.902, 5.846, 17.702], [1.823, 8.232, 18.699], [10.492, 0.134, 14.178], [0.575, 4.595, 14.065], [5.702, 4.482, 18.945], [7.508, 9.317, 15.568], [6.188, 1.12, 11.53], [2.456, 1.3, 11.072], [4.432, 3.206, 15.87], [2.756, 1.664, 13.136], [8.62, 9.64, 9.961], [4.654, 0.807, 12.756], [5.441, 2.708, 10.393], [9.77, 6.107, 13.494], [6.142, 1.217, 17.983], [0.23, 8.238, 17.556], [3.355, 0.883, 15.223], [9.003, 8.381, 16.711], [2.4, 0.659, 19.082], [6.672, 2.04, 19.666], [9.208, 3.502, 12.431], [10.328, 10.063, 18.449]]}, "structure_after_r2SCAN": {"cell_angstrom": [10.5, 10.5, 30.0], "elements": "Si Si Si Si O Si O O O O O O O O Si O Si O O O O Si Si O Si O Si Si O Si O Si O O Si O O Si Si O Si O O O Si O Si O O O O O O O O Si O O O Si O O O O O O Si O O O Si O O O O Hf Hf Hf O O Hf O Hf O Hf O O Hf O O Hf Hf O O Hf Hf O O Hf Hf O O O O Hf O O Hf O Hf O O Hf O O O O O O O Hf O O O O Hf Hf O O O O O Hf Hf O O O O O O O O Hf Hf O O O O O O O O Zr U O Zr U O Zr U O O O O Zr U O O O O O O", "tags": "1011010101001010100110011001000000101001000111001101111100101101010111101222222221111221111221211111112211122121212122121112112122111222121222221111111111111111111111111111", "positions_angstrom": [[1.743, 7.578, 14.07], [0.029, 0.477, 6.286], [7.604, 3.74, 13.227], [1.32, 1.1, 9.926], [0.359, 4.674, 5.647], [9.157, 2.472, 11.035], [9.82, 3.483, 7.669], [-0.01, 5.62, 17.38], [0.684, 6.24, 7.856], [5.347, 9.326, 15.759], [0.181, 1.954, 5.634], [3.672, 9.9, 7.938], [0.359, 7.356, 10.131], [10.15, 7.222, 5.658], [4.665, 3.798, 9.577], [7.643, 7.976, 5.736], [10.378, 6.061, 9.223], [6.54, 6.491, 7.534], [8.519, 3.264, 5.366], [1.764, -0.346, 13.147], [0.56, 8.392, 14.855], [5.299, 6.483, 8.546], [2.772, 0.63, 7.337], [0.677, 1.895, 13.795], [3.741, 9.342, 15.57], [7.267, 3.893, 7.588], [9.726, 9.904, 8.807], [2.006, 4.742, 10.739], [4.418, 3.445, 8.037], [9.18, 8.419, 6.162], [9.658, 9.838, 5.487], [4.358, 3.107, 6.467], [4.987, 6.878, 5.455], [2.139, 1.494, 8.565], [8.198, 6.52, 12.974], [1.559, 10.446, 6.494], [1.576, 7.728, 12.462], [0.732, 6.16, 6.226], [6.57, 6.749, 5.946], [5.123, 7.95, 9.202], [3.713, 6.039, 6.118], [9.44, 8.628, 7.781], [3.912, 6.239, 7.722], [6.562, 2.566, 12.873], [4.122, 9.216, 9.371], [2.642, 6.211, 10.737], [8.556, 4.02, 8.543], [9.779, 0.637, 7.731], [6.979, 9.665, 12.022], [7.288, 5.206, 12.59], [2.232, 6.563, 5.725], [0.11, 2.073, 10.479], [5.392, 5.264, 9.626], [3.192, 8.2, 14.556], [8.376, 3.359, 9.961], [8.445, 9.105, 11.499], [7.074, 5.351, 5.295], [8.817, 5.601, 8.866], [3.417, 2.909, 13.996], [9.993, 3.36, 6.058], [0.583, 4.774, 9.968], [4.998, 10.355, 10.126], [3.708, 4.437, 5.77], [0.607, 10.156, 9.632], [3.584, 1.677, 6.378], [1.542, 4.204, 12.241], [7.146, 3.866, 5.964], [3.175, 3.785, 10.246], [2.804, 8.729, 10.222], [8.145, 1.236, 11.162], [1.823, 7.61, 10.875], [5.812, 2.971, 5.733], [9.77, 3.95, 19.478], [0.46, 5.493, 24.628], [7.463, 5.493, 24.621], [3.963, 9.374, 23.15], [5.712, 1.539, 24.251], [7.462, 9.376, 23.152], [5.712, 3.009, 22.858], [9.215, 5.538, 22.665], [9.212, 1.538, 24.257], [8.585, 2.532, 17.333], [1.951, 0.955, 20.788], [6.691, 6.426, 20.284], [2.034, 0.749, 17.253], [5.714, 5.537, 22.665], [9.213, 3.01, 22.866], [4.016, 4.941, 19.291], [9.018, 0.681, 19.658], [6.053, 1.905, 16.372], [9.294, 0.742, 17.548], [7.463, 4.124, 23.148], [7.458, 2.686, 24.678], [4.195, 6.89, 19.5], [0.463, 4.126, 23.153], [7.045, 3.724, 16.658], [0.579, 1.736, 18.368], [7.436, 9.119, 20.984], [5.73, 8.091, 20.575], [0.682, 3.706, 17.815], [3.967, 1.289, 17.626], [0.287, 0.337, 16.168], [2.209, 0.29, 22.668], [2.211, 8.262, 22.867], [9.204, 2.421, 20.625], [9.334, 7.232, 19.497], [-0.035, 3.873, 15.65], [0.46, 9.376, 23.153], [5.714, 0.286, 22.668], [3.228, 8.638, 19.061], [2.209, 5.541, 22.67], [9.648, 9.693, 12.385], [3.962, 4.125, 23.149], [2.14, 2.73, 16.557], [3.964, 5.491, 24.623], [1.648, 5.983, 14.477], [9.211, 8.261, 22.862], [3.963, 2.684, 24.676], [4.136, 4.202, 21.046], [5.713, 8.259, 22.861], [5.489, 2.602, 20.618], [5.246, 9.128, 18.788], [0.556, 2.307, 21.172], [0.462, 0.244, 24.628], [5.078, 4.343, 16.296], [8.248, 5.467, 19.639], [2.212, 1.538, 24.253], [7.809, 3.892, 14.809], [7.461, 7.935, 24.678], [0.459, 7.936, 24.679], [7.597, -0.381, 17.304], [2.968, 9.2, 17.005], [9.335, 9.21, 20.248], [2.211, 6.789, 24.255], [3.963, 7.933, 24.677], [0.462, 2.686, 24.681], [8.384, 7.473, 11.664], [7.462, 0.244, 24.627], [3.894, 9.021, 21.002], [3.962, 0.242, 24.622], [2.212, 3.011, 22.864], [9.212, 0.29, 22.671], [5.713, 6.787, 24.251], [9.211, 6.788, 24.251], [8.462, -0.252, 14.79], [0.547, -0.878, 21.07], [3.767, 1.624, 20.695], [7.534, 3.665, 20.954], [7.562, 7.411, 14.156], [2.239, 4.386, 18.71], [7.637, 5.191, 17.86], [1.595, 7.463, 18.538], [10.359, -0.227, 14.162], [0.488, 4.263, 13.939], [5.448, 3.639, 18.882], [7.363, 8.86, 15.536], [6.108, 0.982, 11.494], [2.414, 1.181, 11.091], [4.176, 2.682, 16.018], [2.656, 1.3, 13.193], [8.602, 9.548, 9.922], [4.624, 0.602, 12.78], [5.509, 2.646, 10.333], [9.642, 5.795, 13.399], [5.819, 0.431, 17.935], [-0.052, 7.543, 17.497], [3.233, 0.402, 15.23], [8.72, 7.727, 16.63], [2.196, -0.12, 19.113], [6.45, 1.239, 19.558], [9.102, 3.26, 12.503], [10.123, 9.382, 18.327]]}, "run_times": ["melt and quench of 2 cells with the learned potential PET-MAD, 64 runs (172 atoms): 4,223 to 6,069 s each on 4 vCPUs (AMD EPYC).", "r²SCAN relaxation, 127 runs (172 atoms): 439 to 5,403 s each on 16 vCPUs (AMD EPYC, Intel Xeon).", "HSE06 single point, 4 runs (172 atoms): 706 to 1,193 s each on 16 vCPUs (AMD EPYC, Intel Xeon)."]}